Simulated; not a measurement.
{"material": "RuO₂ on GaAs(110)", "family": "semiconductors under one contact", "design": {"semiconductor": "GaAs", "face": "(110)", "contact": "RuO2"}, "name": "RuO₂ on GaAs(110)", "semiconductor": "GaAs", "semiconductor_face": "(110)", "contact": "RuO2", "contact_structure": "rutile type", "contact_space_group": "P4_2/mnm", "spin": "none, so any magnetic order is left out", "terminating_element": null, "segregated_element": null, "method": "Periodic cells of alternating semiconductor and contact, each with two interfaces and its own orientation of the contact, which takes the strain. The learned potential PET-MAD chose each cell's endings and arrangement. Our DFT code then relaxed all but the semiconductor's middle in r²SCAN (PAW, 480 eV). A barrier joins r²SCAN's Fermi level to the bulk's HSE06 band edges through the electrostatic potential in that middle, with spin–orbit coupling in the valence edge. It and the interface energy are means of the cell's two interfaces. The interface energy is against the bulk semiconductor and the strained contact, whose strain energy is the learned potential's, at the chemical potentials given, which are in the middle of any range that is left free, and against the pure element for any added atoms. That with no reservoir has each cell at the potentials that favour it least, of those that the two crystals allow. A relaxation has settled once its forces are under 0.12 eV/Å and the next step promises under 0.03 eV, or once they are under 0.35 eV/Å and two steps have gained under 0.03 eV.", "check_against_measurements": {"summary": "The calculated electron barriers were compared with 84 published values, for cleanly laid metals and a few silicides on 16 semiconductors, and their difference between two semiconductors under one contact was 0.42 eV off (root mean square), or 0.38 eV without two partly finished cases. Diamond, SiC, GaN and ZnO were then set aside, as their barriers had been 0.6 to 1.2 eV off in separate checks of changing the contact, and on the other eleven it was 0.30 eV off, against 0.58 eV for predicting none, with barriers that were 0.16 eV too low on average, and nearly 0.4 eV on ZnS, ZnTe and CdTe. The difference between two contacts on one III–V crystal was worse than predicting none, and so was that between two nitrides or other such compounds on Si or Ge. On Ge, counting a later comparison, six of the seven contacts that were calculated under 0.35 eV measure 0.49 to 0.60. The ordered alloys, InAs, GaSb, AlSb, AlP, BP, BAs, BeTe, CdSe, the polar faces of CdS, compound contacts on any of these but Si and Ge, hole barriers, interface energies and the effect of changing the face are unchecked.", "properties": {"electron barrier": {"bar": "missed, with an error in a change of 0.42 eV, against a bar of 0.40 and 1.50 for predicting no change, once two partly finished cases are counted", "least_change_taken_as_resolved": "0.45 eV"}}, "failed": {"a barrier's change between two contacts on one III–V crystal": "an error in a change of 0.22 eV, against a bar of 0.40 and 0.17 for predicting no change", "a barrier's change between two nitrides or other such compounds on Si or Ge": "an error in a change of 0.36 eV, against a bar of 0.40 and 0.26 for predicting no change"}}, "notes": ["arsenic's chemical potential is against its layers as r²SCAN relaxed them, which lie much further apart than in grey arsenic", "every interface is clean and at 0 K; the search lets the outer 3 to 4 Å of each crystal mix, which for a reactive metal can take up most or all of the contact, as that may be only 11 Å thick", "the search is short and can miss the lowest arrangement, and the barriers have no image lowering or band bending", "the k-mesh is shifted to leave out the zone's centre, so states at a band's very edge aren't sampled; a negative barrier means that the Fermi level lies in the band, and its size is rough", "VASP supplied the band edges' small steps from the k-mesh to the true extrema, and the spin–orbit shift"], "caution": "Some of these results are doubtful; see the notes after them.", "electron_barrier_eV": 0.93, "hole_barrier_eV": 0.29, "hse06_band_gap_eV": 1.23, "interface_energy_J_per_m2": -2.04, "interface_energy_with_no_reservoir_J_per_m2": -0.32, "values_are": "means over the cells", "cells_without_a_result": 0, "barrier_standard_error_eV": 0.63, "barrier_standard_error_is": "from the difference between a cell's two interfaces", "chemical_potentials_against_the_elements_eV": {"Ga": -0.45, "As": -0.45, "Ru": -1.77, "O": -0.89}, "cells": [{"contact_face": "(100)", "contact_strains_percent": [5.4, 3.4], "area_angstrom2": 45.5, "formula": "As26Ga28O46Ru18", "electron_barrier_eV": 0.93, "hole_barrier_eV": 0.29, "interface_energy_J_per_m2": -2.04, "rough_electron_barriers_at_the_semiconductors_upper_and_lower_faces_from_the_field_in_its_middle_eV": [1.57, 0.3], "k_mesh": [6, 4, 1], "largest_force_eV_per_angstrom": 0.083, "relaxation_settled": true, "thickest_mixed_layer_angstrom": 3.2, "contact_atoms": 64, "contact_atoms_over_3.6_angstrom_from_the_semiconductors": 28, "structure_from_the_learned_potential": {"lattice_angstrom": [[0.0, 5.671, 0.0], [-8.019, 0.0, 0.0], [1.067, 1.592, 41.759]], "species": ["O", "O", "O", "O", "O", "O", "Ru", "Ru", "Ru", "O", "O", "O", "O", "O", "O", "Ga", "Ga", "Ga", "Ga", "O", "O", "As", "As", "Ga", "As", "As", "Ga", "Ga", "Ga", "As", "As", "Ga", "As", "Ga", "As", "Ga", "As", "Ga", "As", "Ga", "As", "Ga", "As", "Ga", "As", "Ga", "As", "Ga", "As", "Ga", "As", "Ga", "As", "Ga", "As", "Ga", "As", "Ga", "As", "As", "As", "Ga", "Ga", "Ga", "Ga", "As", "As", "O", "O", "As", "As", "O", "O", "O", "Ga", "Ga", "O", "O", "O", "Ru", "Ru", "Ru", "O", "O", "O", "O", "O", "O", "Ru", "Ru", "Ru", "O", "O", "O", "O", "O", "O", "Ru", "Ru", "Ru", "O", "O", "O", "O", "O", "O", "Ru", "Ru", "Ru", "O", "O", "O", "O", "O", "O", "Ru", "Ru", "Ru"], "cartesian_positions_angstrom": [[-2.782, 1.107, -16.905], [-5.463, 4.853, -16.867], [-0.117, 2.982, -16.842], [-2.826, 3.906, -16.494], [-0.072, 5.836, -16.404], [-5.48, 2.052, -16.412], [-1.986, 5.568, -15.699], [-4.619, 3.671, -15.627], [-7.275, 1.819, -15.601], [-3.751, 5.282, -14.847], [-1.021, 1.354, -14.537], [-6.388, 3.498, -14.316], [-1.197, 4.331, -14.306], [-6.395, 0.678, -14.158], [-3.828, 2.413, -14.065], [-7.573, 4.979, -13.878], [-1.986, 2.711, -13.782], [-4.594, 0.754, -13.674], [-5.824, 3.462, -12.454], [-7.293, 4.631, -12.006], [-5.78, 1.81, -11.701], [-3.949, 4.775, -11.846], [-1.909, 3.423, -11.463], [-0.073, 5.382, -10.409], [-2.055, 1.42, -10.004], [-6.157, 1.318, -9.998], [-4.113, 5.772, -9.706], [-6.057, 2.88, -8.031], [-1.906, 2.802, -7.994], [-8.023, 4.315, -8.115], [-3.967, 4.174, -7.937], [-4.01, 0.0, -6.015], [-6.015, 1.418, -6.015], [0.0, 0.0, -6.015], [-2.005, 1.418, -6.015], [-2.005, 2.835, -4.01], [-4.01, 4.253, -4.01], [-6.015, 2.835, -4.01], [0.0, 4.253, -4.01], [0.0, 0.0, -2.005], [-2.005, 1.418, -2.005], [-4.01, 0.0, -2.005], [-6.015, 1.418, -2.005], [-6.015, 2.835, 0.0], [0.0, 4.253, 0.0], [-2.005, 2.835, 0.0], [-4.01, 4.253, 0.0], [-4.01, 0.0, 2.005], [-6.015, 1.418, 2.005], [0.0, 0.0, 2.005], [-2.005, 1.418, 2.005], [-2.005, 2.835, 4.01], [-4.01, 4.253, 4.01], [-6.015, 2.835, 4.01], [0.0, 4.253, 4.01], [0.0, 0.0, 6.015], [-2.005, 1.418, 6.015], [-4.01, 0.0, 6.015], [-6.015, 1.418, 6.015], [-7.994, 4.251, 7.987], [-4.044, 4.261, 8.012], [-2.015, 2.92, 7.954], [-6.013, 2.72, 8.182], [-0.059, 5.767, 9.949], [-3.975, 5.745, 10.013], [-2.028, 1.626, 9.952], [-6.03, 1.43, 10.322], [-0.61, 4.56, 11.273], [-3.415, 4.591, 11.413], [-1.991, 3.605, 11.728], [-6.238, 3.391, 13.378], [-2.831, 1.394, 13.921], [-5.535, 5.013, 14.017], [-7.973, 3.24, 14.044], [-3.779, 5.547, 14.414], [-1.106, 1.812, 14.463], [-5.491, 2.286, 14.568], [-2.681, 4.131, 14.608], [-0.08, 0.339, 14.602], [-3.642, 2.555, 15.488], [-6.346, 0.577, 15.535], [-0.85, 4.427, 15.553], [-4.328, 0.668, 16.119], [-1.654, 2.558, 16.164], [-7.077, 4.619, 16.366], [-1.706, 5.491, 16.857], [-7.066, 1.736, 16.839], [-4.387, 3.624, 16.841], [-0.853, 1.447, 17.719], [-6.22, 3.39, 17.673], [-3.527, 5.23, 17.704], [-5.36, 5.03, 18.502], [-2.702, 1.233, 18.502], [-0.045, 3.117, 18.506], [-0.02, 0.277, 18.989], [-5.374, 2.18, 18.956], [-2.697, 4.063, 18.988], [-6.211, 0.539, 19.802], [-3.546, 2.425, 19.798], [-0.868, 4.306, 19.812], [-7.053, 4.557, 20.638], [-4.386, 0.789, 20.638], [-1.716, 2.666, 20.644], [-7.058, 1.726, 21.083], [-4.389, 3.62, 21.078], [-1.711, 5.504, 21.092], [-0.866, 1.474, 21.924], [-6.211, 3.364, 21.918], [-3.545, 5.26, 21.92], [-5.37, 5.001, 22.764], [-2.692, 1.221, 22.767], [-0.01, 3.112, 22.756], [-0.008, 0.289, 23.205], [-5.365, 2.167, 23.2], [-2.708, 4.053, 23.186], [-6.201, 0.535, 24.044], [-3.553, 2.43, 24.038], [-0.867, 4.313, 24.014]]}, "structure_relaxed_in_r2scan": {"lattice_angstrom": [[0.0, 5.671, 0.0], [-8.019, 0.0, 0.0], [1.058, 1.592, 41.733]], "species": ["O", "O", "O", "O", "O", "O", "Ru", "Ru", "Ru", "O", "O", "O", "O", "O", "O", "Ga", "Ga", "Ga", "Ga", "O", "O", "As", "As", "Ga", "As", "As", "Ga", "Ga", "Ga", "As", "As", "Ga", "As", "Ga", "As", "Ga", "As", "Ga", "As", "Ga", "As", "Ga", "As", "Ga", "As", "Ga", "As", "Ga", "As", "Ga", "As", "Ga", "As", "Ga", "As", "Ga", "As", "Ga", "As", "As", "As", "Ga", "Ga", "Ga", "Ga", "As", "As", "O", "O", "As", "As", "O", "O", "O", "Ga", "Ga", "O", "O", "O", "Ru", "Ru", "Ru", "O", "O", "O", "O", "O", "O", "Ru", "Ru", "Ru", "O", "O", "O", "O", "O", "O", "Ru", "Ru", "Ru", "O", "O", "O", "O", "O", "O", "Ru", "Ru", "Ru", "O", "O", "O", "O", "O", "O", "Ru", "Ru", "Ru"], "cartesian_positions_angstrom": [[-2.781, 1.106, -16.895], [-5.452, 4.862, -16.855], [-0.115, 2.972, -16.836], [-2.809, 3.91, -16.512], [-0.075, 5.83, -16.439], [-5.477, 2.047, -16.412], [-1.97, 5.562, -15.717], [-4.605, 3.668, -15.64], [-7.278, 1.802, -15.611], [-3.721, 5.265, -14.842], [-1.032, 1.382, -14.578], [-6.369, 3.464, -14.312], [-1.171, 4.345, -14.308], [-6.389, 0.657, -14.157], [-3.809, 2.425, -14.074], [-7.534, 4.935, -13.883], [-1.974, 2.73, -13.809], [-4.581, 0.764, -13.744], [-5.816, 3.44, -12.45], [-7.294, 4.594, -12.0], [-5.842, 1.811, -11.663], [-3.957, 4.782, -11.854], [-1.928, 3.449, -11.474], [-0.109, 5.344, -10.428], [-2.051, 1.449, -9.997], [-6.2, 1.291, -9.978], [-4.113, 5.789, -9.717], [-6.068, 2.875, -8.032], [-1.906, 2.814, -7.978], [-8.028, 4.33, -8.105], [-3.976, 4.178, -7.944], [-4.01, 0.0, -6.015], [-6.015, 1.418, -6.015], [0.0, 0.0, -6.015], [-2.005, 1.418, -6.015], [-2.005, 2.835, -4.01], [-4.01, 4.253, -4.01], [-6.015, 2.835, -4.01], [0.0, 4.253, -4.01], [0.0, 0.0, -2.005], [-2.005, 1.418, -2.005], [-4.01, 0.0, -2.005], [-6.015, 1.418, -2.005], [-6.015, 2.835, 0.0], [0.0, 4.253, 0.0], [-2.005, 2.835, 0.0], [-4.01, 4.253, 0.0], [-4.01, 0.0, 2.005], [-6.015, 1.418, 2.005], [0.0, 0.0, 2.005], [-2.005, 1.418, 2.005], [-2.005, 2.835, 4.01], [-4.01, 4.253, 4.01], [-6.015, 2.835, 4.01], [0.0, 4.253, 4.01], [0.0, 0.0, 6.015], [-2.005, 1.418, 6.015], [-4.01, 0.0, 6.015], [-6.015, 1.418, 6.015], [-7.983, 4.25, 7.989], [-4.051, 4.261, 8.015], [-2.014, 2.926, 7.96], [-6.013, 2.714, 8.187], [-0.077, 5.765, 9.958], [-3.958, 5.734, 10.03], [-2.031, 1.604, 9.958], [-6.028, 1.383, 10.292], [-0.605, 4.507, 11.25], [-3.412, 4.555, 11.422], [-1.984, 3.59, 11.754], [-6.239, 3.398, 13.39], [-2.831, 1.39, 13.944], [-5.542, 5.016, 14.031], [-7.966, 3.253, 14.073], [-3.785, 5.542, 14.395], [-1.103, 1.82, 14.447], [-5.506, 2.326, 14.6], [-2.686, 4.14, 14.627], [-0.089, 0.346, 14.639], [-3.63, 2.544, 15.498], [-6.35, 0.582, 15.541], [-0.858, 4.421, 15.564], [-4.337, 0.666, 16.124], [-1.642, 2.551, 16.171], [-7.083, 4.624, 16.374], [-1.71, 5.479, 16.867], [-7.058, 1.736, 16.844], [-4.378, 3.62, 16.842], [-0.84, 1.449, 17.723], [-6.217, 3.395, 17.655], [-3.522, 5.234, 17.698], [-5.358, 5.028, 18.515], [-2.7, 1.243, 18.503], [-0.039, 3.122, 18.518], [-0.013, 0.272, 18.966], [-5.37, 2.179, 18.926], [-2.696, 4.06, 18.967], [-6.214, 0.535, 19.793], [-3.552, 2.429, 19.791], [-0.873, 4.31, 19.807], [-7.058, 4.563, 20.648], [-4.395, 0.797, 20.641], [-1.724, 2.672, 20.652], [-7.066, 1.73, 21.051], [-4.395, 3.629, 21.049], [-1.721, 5.515, 21.057], [-0.87, 1.474, 21.9], [-6.213, 3.36, 21.9], [-3.549, 5.264, 21.9], [-5.364, 4.989, 22.769], [-2.69, 1.218, 22.767], [-0.004, 3.104, 22.755], [-0.0, 0.282, 23.164], [-5.359, 2.163, 23.166], [-2.698, 4.05, 23.146], [-6.195, 0.526, 24.028], [-3.544, 2.435, 24.017], [-0.852, 4.307, 24.0]]}}], "notes_on_the_results": {"notes": ["at hole barriers under 0.05 eV the Fermi level is inside r²SCAN's own valence band, whose holes may hold the barrier up", "in its cell the two crystals have mixed, so the interface isn't abrupt: the barrier there is that of the mixed layer found, and not of the contact's own crystal and face, and the interface energy includes the heat of that reaction, as far as this thin cell and short search let it go", "the search could add or remove atoms at the chemical potentials given, as if from a reservoir, and the interface energy includes what that gained; had the two crystals been their only source, with pure elements left over, the same cells would give −0.32 J/m², or less if those elements reacted in turn", "the calculated gap is 0.2 to 0.4 eV narrower than the measured one"]}, "run_times": ["structure search with the learned potential PET-MAD (118 atoms): 676 s on 16 vCPUs (AMD EPYC).", "r²SCAN relaxation in our DFT code (118 atoms): 85 s on 16 vCPUs (AMD EPYC).", "r²SCAN single point in our DFT code (118 atoms): 470 s on 16 vCPUs (AMD EPYC)."]}